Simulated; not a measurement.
{"material": "amorphous SiO₂/largely crystalline HfO₂ with an oxide layer of 50% Sc and 50% W", "family": "dipole layers between amorphous silica and largely crystalline hafnia", "design": {"dopant": "W", "codopant": "Sc", "share": 50}, "added_cations_1e14_per_cm2": {"Sc": 3.63, "W": 3.63}, "method": "Learned potentials made this structure. NEP89 quenched the two films, and PET-MAD relaxed them, and then, with every mass set to 25 u, melted the middle of the stack at 5000 K, held it at 3200 K for 4.5 ps, cooled it to 1400 K in 9 ps and then to 100 K, and relaxed it. r²SCAN at 500 eV (PAW, Γ point, dipole correction) then relaxed it for up to 12 steps, towards 0.12 eV/Å. Atoms tagged 0 stayed where the potentials put them, and those tagged 2 moved as one body. The undoped stacks' and crystalline oxides' values were calculated beforehand in the DFT code, with the same PAW files. A threshold shift is the vacuum step of a blank, which is the same stack with a layer of HfO₂, less this stack's.", "check_against_measurements": "This method missed its check: for six elements, differences between mean shifts were 0.32 V off, where 0.25 was allowed and predicting no change gives 0.44. That supports a large change's direction, and not its size. The other quantities are unchecked. Measured with Sc alone, in other stacks: −0.05 V for a whole film of its oxide, with fixed charge taken out (Adachi et al., ECS Transactions 11(4), 157, 2007). No measured shift was compared for W.", "limits": "There is no silicon channel, gate metal or fixed charge, and the layer was put at the interface by hand. The potentials have no explicit long-range electrostatics. PET-MAD's energies favour large dipoles more than r²SCAN's do, so it probably exaggerates differences between layers. The slab's free faces can set its gap. The melt's height is fixed by an assumed volume for each oxide, which the added thickness mostly repeats.", "note": "This is one small glass. Its step scatters from glass to glass by 0.6 to 1.2 V, depending on the layer, so only the mean of many is a prediction. A state's shares are as the DFT code divides it among the atoms, and another division would give other shares.", "zero_of_the_shifts": "The blank only adds HfO₂ to HfO₂, which should shift nothing, yet its vacuum step lies 0.26 ± 0.05 V from that of the stack with no layer, for an unknown cause. So the zero of these shifts is unsure by about that much, and those from the blank were mostly more negative than the measured ones. This layer's mean shift is negative from the blank and positive from the stack with no layer, so the calculation doesn't show which way it moves a threshold.", "threshold_shift_of_all_cells_V": {"mean": -0.121, "standard_error": 0.074, "cells": 128, "mean_from_the_stack_with_no_layer": 0.144}, "r2SCAN": {"vacuum_step_hafnia_less_silica_eV": -0.356, "slab_gap_eV": 3.362, "highest_filled_state_shares": {"O": 0.95, "Si": 0.0, "Hf": 0.05, "W": 0.0, "Sc": 0.0}, "lowest_empty_state_shares": {"O": 0.37, "Si": 0.0, "Hf": 0.01, "W": 0.48, "Sc": 0.15}, "threshold_shift_V": -0.56, "largest_force_left_eV_per_angstrom": 0.076, "dopants": {"Sc": {"effective_coordination_number": 4.83, "oxygen_bond_angstrom": 2.053, "share_of_its_oxygens_on_Si": 0.12, "share_of_its_oxygens_on_Hf": 0.29}, "W": {"effective_coordination_number": 4.35, "oxygen_bond_angstrom": 1.813, "share_of_its_oxygens_on_Si": 0.0, "share_of_its_oxygens_on_Hf": 0.29}}, "Si_O_Si_bridges": 47, "oxygens_on_one_Si": 2, "O_O_bonds": 0}, "structure_from_the_learned_potentials": {"cell_angstrom": [10.5, 10.5, 30.0], "elements": "O O O O O O O O O O Si O O Si O Si O Si Si Si O O Si O Si Si O O O O O O O O O Si Si Si Si O O O O Si Si Si Si O O O O O O Si O Si Si Si O Si Si O O O Si O O O O O O O O O Hf O O Hf O O O O Hf Hf O Hf Hf O O O O O O O Hf Hf Hf O O O Hf O O O O Hf O O O O O Hf Hf O O O O Hf O O O Hf Hf O O Hf Hf O O O Hf O Hf O O Hf Hf O Hf O Hf O O O O O O O W Sc Sc Sc O W O O O W O W O O O O O O O O Sc O", "tags": "11111101011001100110110011000111111010000000110010101101010001010100000021221212222211112112111112211221111222121222221121212211222221111121221111111111111111111111111111", "positions_angstrom": [[1.916, 5.07, 11.994], [1.233, 4.496, 15.835], [9.434, 10.288, 10.844], [1.372, 0.4, 9.942], [9.987, 4.775, 11.066], [0.258, 3.46, 13.452], [4.453, 9.65, 6.817], [10.182, 0.783, 13.183], [8.537, 1.467, 6.368], [8.646, 6.949, 10.869], [3.534, 5.318, 11.885], [7.376, 3.233, 5.055], [0.946, 4.693, 7.057], [3.708, 2.288, 12.369], [5.787, 0.078, 10.622], [6.876, 3.673, 8.979], [5.668, 2.308, 6.58], [5.926, 0.148, 12.229], [1.776, 1.941, 10.198], [7.638, 4.477, 6.096], [7.565, 4.677, 10.036], [6.962, 2.124, 9.485], [7.037, 1.801, 5.84], [3.736, 7.984, 8.876], [0.759, 1.92, 13.753], [10.399, 10.294, 9.567], [4.227, 7.091, 6.469], [0.634, 2.072, 6.649], [2.06, 8.692, 6.95], [8.896, 8.831, 12.845], [4.111, 3.874, 12.443], [3.902, 5.68, 10.324], [7.493, 0.456, 12.606], [0.831, 2.596, 11.321], [9.133, 6.359, 13.523], [10.15, 5.696, 7.081], [8.439, 7.311, 12.44], [1.544, 3.213, 7.386], [5.978, 0.838, 9.228], [6.539, 0.26, 5.464], [0.088, 8.867, 8.783], [5.784, 6.479, 8.446], [7.687, 3.846, 7.594], [4.573, 2.698, 7.706], [5.434, 7.664, 12.318], [4.714, 6.902, 9.587], [0.469, 8.68, 7.201], [9.09, 5.178, 5.956], [5.547, 7.684, 10.714], [5.279, 3.87, 8.621], [5.309, 9.231, 12.792], [10.352, 9.984, 6.425], [3.26, 1.992, 10.846], [9.03, 10.387, 12.406], [9.738, 0.863, 8.555], [0.608, 4.081, 11.972], [5.798, 6.813, 6.838], [8.953, 5.549, 10.091], [4.536, 1.378, 8.662], [9.944, 0.983, 6.955], [3.575, 8.362, 7.287], [4.232, 6.593, 12.69], [6.461, 5.6, 6.01], [4.694, 9.918, 15.71], [6.073, 9.755, 6.68], [4.974, 1.359, 12.804], [9.519, 5.755, 8.574], [6.605, 8.215, 6.528], [3.15, 3.108, 7.046], [6.627, 10.364, 8.096], [1.504, 2.949, 8.974], [10.481, 7.232, 6.684], [4.635, 1.37, 23.127], [9.856, 5.244, 21.332], [1.133, 8.092, 24.517], [1.13, 9.346, 22.934], [6.327, 8.0, 20.992], [6.382, 5.507, 23.416], [1.02, 2.463, 19.1], [1.135, 6.62, 23.129], [6.381, 4.132, 24.887], [8.129, 9.348, 22.934], [9.882, 5.509, 23.417], [4.634, 2.84, 24.518], [10.398, 7.8, 15.504], [1.161, 3.813, 20.782], [9.86, 1.204, 19.681], [9.871, 2.691, 21.054], [8.132, 6.623, 23.127], [8.236, 10.409, 19.425], [6.399, 2.679, 21.037], [1.136, 4.094, 22.937], [6.642, 0.334, 17.482], [6.367, 10.492, 21.252], [2.77, 6.533, 19.657], [1.11, 9.124, 20.832], [2.865, 1.162, 19.388], [2.884, 1.692, 24.944], [2.882, 4.133, 24.895], [4.866, 2.509, 19.032], [8.129, 3.826, 20.8], [9.878, 1.694, 24.944], [2.884, 6.944, 24.945], [1.123, 5.2, 19.372], [4.593, 10.482, 19.324], [6.186, 6.63, 19.414], [2.118, 9.461, 14.847], [6.382, 9.384, 24.892], [8.133, 1.375, 23.118], [4.633, 6.622, 23.125], [2.847, 0.005, 21.222], [9.88, 0.258, 23.418], [4.67, 3.82, 20.781], [6.381, 6.941, 24.944], [9.882, 6.943, 24.943], [4.638, 9.347, 22.932], [4.63, 4.095, 22.936], [2.882, 0.258, 23.417], [2.79, 7.966, 21.152], [9.927, 0.017, 21.317], [1.132, 1.37, 23.134], [4.548, 9.111, 20.836], [4.634, 8.092, 24.516], [7.49, 8.827, 15.429], [2.883, 9.385, 24.886], [8.132, 2.842, 24.513], [6.414, 1.135, 19.555], [6.473, 5.256, 21.081], [8.132, 4.1, 22.931], [6.387, 1.691, 24.941], [8.132, 8.092, 24.518], [9.881, 4.135, 24.888], [6.385, 0.255, 23.416], [2.875, 5.198, 21.294], [4.501, 4.958, 15.78], [9.959, 6.501, 19.741], [8.105, 8.986, 20.84], [1.048, 7.71, 19.309], [1.132, 2.843, 24.521], [8.06, 2.444, 19.155], [2.883, 5.505, 23.421], [9.877, 9.385, 24.889], [9.868, 7.975, 21.172], [4.448, 7.679, 19.381], [1.037, 1.618, 15.317], [2.93, 2.691, 20.784], [6.855, 7.15, 12.887], [8.921, 4.77, 19.073], [8.234, 3.965, 17.422], [8.592, 7.029, 15.257], [1.221, 2.81, 17.03], [2.96, 0.597, 15.501], [1.068, 0.005, 19.321], [6.203, 9.4, 16.551], [2.715, 6.59, 17.484], [9.658, 2.896, 17.113], [2.721, 1.209, 17.301], [1.334, 7.926, 14.42], [2.47, 1.794, 13.381], [2.793, 5.318, 16.259], [2.473, 6.556, 14.728], [2.993, 3.862, 17.451], [6.074, 7.96, 17.561], [6.841, 3.062, 16.723], [1.021, 7.969, 12.74], [8.163, 7.406, 19.339], [8.59, 5.34, 16.314], [4.472, 5.173, 19.278], [5.115, 3.942, 17.551], [6.675, 5.068, 18.157]]}, "structure_after_r2SCAN": {"cell_angstrom": [10.5, 10.5, 30.0], "elements": "O O O O O O O O O O Si O O Si O Si O Si Si Si O O Si O Si Si O O O O O O O O O Si Si Si Si O O O O Si Si Si Si O O O O O O Si O Si Si Si O Si Si O O O Si O O O O O O O O O Hf O O Hf O O O O Hf Hf O Hf Hf O O O O O O O Hf Hf Hf O O O Hf O O O O Hf O O O O O Hf Hf O O O O Hf O O O Hf Hf O O Hf Hf O O O Hf O Hf O O Hf Hf O Hf O Hf O O O O O O O W Sc Sc Sc O W O O O W O W O O O O O O O O Sc O", "tags": "11111101011001100110110011000111111010000000110010101101010001010100000021221212222211112112111112211221111222121222221121212211222221111121221111111111111111111111111111", "positions_angstrom": [[1.906, 5.071, 11.992], [1.083, 4.57, 15.996], [9.466, 10.291, 10.869], [1.376, 0.406, 9.936], [9.976, 4.78, 11.069], [0.259, 3.478, 13.462], [4.453, 9.65, 6.817], [10.163, 0.801, 13.224], [8.537, 1.467, 6.368], [8.636, 6.953, 10.891], [3.523, 5.324, 11.895], [7.376, 3.233, 5.055], [0.946, 4.693, 7.057], [3.685, 2.294, 12.389], [5.79, 0.076, 10.619], [6.876, 3.673, 8.979], [5.668, 2.308, 6.58], [5.918, 0.16, 12.229], [1.762, 1.95, 10.21], [7.638, 4.477, 6.096], [7.56, 4.685, 10.032], [6.964, 2.123, 9.474], [7.037, 1.801, 5.84], [3.736, 7.984, 8.876], [0.75, 1.942, 13.796], [10.404, 10.296, 9.573], [4.227, 7.091, 6.469], [0.634, 2.072, 6.649], [2.06, 8.692, 6.95], [8.855, 8.845, 12.859], [4.099, 3.882, 12.458], [3.904, 5.68, 10.332], [7.485, 0.477, 12.592], [0.799, 2.607, 11.312], [9.082, 6.363, 13.569], [10.15, 5.696, 7.081], [8.42, 7.314, 12.469], [1.544, 3.213, 7.386], [5.978, 0.838, 9.228], [6.539, 0.26, 5.464], [0.088, 8.867, 8.783], [5.784, 6.479, 8.446], [7.687, 3.846, 7.594], [4.573, 2.698, 7.706], [5.411, 7.674, 12.33], [4.712, 6.901, 9.593], [0.469, 8.68, 7.201], [9.09, 5.178, 5.956], [5.532, 7.685, 10.724], [5.279, 3.87, 8.621], [5.304, 9.244, 12.795], [10.352, 9.984, 6.425], [3.241, 2.011, 10.86], [9.023, 10.401, 12.426], [9.738, 0.863, 8.555], [0.594, 4.088, 11.979], [5.798, 6.813, 6.838], [8.946, 5.56, 10.1], [4.536, 1.378, 8.662], [9.944, 0.983, 6.955], [3.575, 8.362, 7.287], [4.204, 6.605, 12.7], [6.461, 5.6, 6.01], [4.569, 9.93, 15.856], [6.073, 9.755, 6.68], [4.964, 1.371, 12.788], [9.519, 5.755, 8.574], [6.605, 8.215, 6.528], [3.15, 3.108, 7.046], [6.627, 10.364, 8.096], [1.504, 2.949, 8.974], [10.481, 7.232, 6.684], [4.464, 1.438, 23.312], [9.677, 5.312, 21.509], [0.962, 8.159, 24.702], [0.959, 9.413, 23.119], [6.158, 8.065, 21.18], [6.21, 5.575, 23.602], [0.86, 2.553, 19.264], [0.964, 6.688, 23.314], [6.21, 4.2, 25.072], [7.958, 9.415, 23.119], [9.711, 5.576, 23.602], [4.463, 2.908, 24.704], [10.275, 7.789, 15.583], [0.987, 3.887, 20.963], [9.697, 1.28, 19.864], [9.696, 2.759, 21.229], [7.961, 6.691, 23.312], [8.074, 10.487, 19.623], [6.236, 2.739, 21.205], [0.965, 4.162, 23.122], [6.524, 0.295, 17.65], [6.201, 10.556, 21.429], [2.607, 6.613, 19.855], [0.94, 9.202, 21.017], [2.697, 1.243, 19.581], [2.713, 1.76, 25.13], [2.711, 4.201, 25.08], [4.686, 2.579, 19.217], [7.961, 3.904, 20.973], [9.707, 1.761, 25.129], [2.713, 7.012, 25.13], [0.968, 5.281, 19.568], [4.431, 10.562, 19.511], [6.018, 6.702, 19.607], [1.966, 9.508, 14.969], [6.211, 9.452, 25.077], [7.962, 1.443, 23.304], [4.462, 6.69, 23.31], [2.675, 0.081, 21.397], [9.709, 0.325, 23.603], [4.502, 3.89, 20.97], [6.21, 7.009, 25.129], [9.711, 7.011, 25.128], [4.468, 9.414, 23.117], [4.459, 4.163, 23.121], [2.711, 0.326, 23.602], [2.623, 8.04, 21.347], [9.762, 0.086, 21.495], [0.96, 1.438, 23.319], [4.382, 9.184, 21.022], [4.463, 8.159, 24.702], [7.353, 8.797, 15.567], [2.712, 9.452, 25.071], [7.961, 2.909, 24.698], [6.249, 1.195, 19.732], [6.305, 5.322, 21.272], [7.962, 4.167, 23.116], [6.216, 1.758, 25.127], [7.961, 8.16, 24.703], [9.71, 4.203, 25.073], [6.214, 0.323, 23.601], [2.716, 5.27, 21.477], [4.366, 5.055, 16.01], [9.796, 6.58, 19.927], [7.94, 9.051, 21.032], [0.883, 7.794, 19.5], [0.961, 2.911, 24.706], [7.893, 2.522, 19.312], [2.712, 5.573, 23.607], [9.706, 9.452, 25.074], [9.703, 8.042, 21.361], [4.282, 7.758, 19.57], [1.009, 1.702, 15.374], [2.758, 2.766, 20.971], [6.829, 7.152, 12.895], [8.801, 4.826, 19.237], [8.074, 4.023, 17.604], [8.471, 7.018, 15.31], [1.063, 2.866, 17.165], [2.835, 0.597, 15.715], [0.901, 0.087, 19.503], [6.072, 9.384, 16.701], [2.53, 6.662, 17.672], [9.505, 2.968, 17.256], [2.543, 1.258, 17.479], [1.234, 7.944, 14.534], [2.437, 1.82, 13.385], [2.641, 5.387, 16.455], [2.396, 6.6, 14.874], [2.824, 3.923, 17.625], [5.899, 7.962, 17.724], [6.676, 3.123, 16.912], [0.964, 7.972, 12.844], [7.992, 7.472, 19.532], [8.392, 5.391, 16.46], [4.304, 5.241, 19.457], [4.959, 4.009, 17.756], [6.536, 5.087, 18.403]]}, "run_times": ["melt and quench of 2 cells with the learned potential PET-MAD, 64 runs (170 atoms): 4,254 to 5,451 s each on 4 vCPUs (AMD EPYC).", "r²SCAN relaxation, 128 runs (170 atoms): 150 to 1,060 s each on 16 vCPUs (AMD EPYC, Intel Xeon).", "HSE06 single point, 4 runs (170 atoms): 448 to 1,343 s each on 16 vCPUs (AMD EPYC, Intel Xeon)."]}